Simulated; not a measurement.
{"formula": "Fe5Al8", "space_group": "I-43m", "property": "dilute substitutional solute", "of": {"solute": "Si"}, "method": {"name": "r²SCAN supercell, relaxed in a fixed cell and corrected for its strain", "program": "dft", "known_error": "In pure non-magnetic metals, plain r²SCAN missed 22 measured heats of solution by 0.13 eV on average and up to 0.5, 32 changes of volume by 0.6 Å³ and up to 3.8, with transition metals' the worst, and 18 bindings with a vacancy by 0.07 eV and up to 0.2, and all three heats at saturation were 0.3 to 0.7 eV too high; no compound was checked; no magnet was checked in this functional."}, "notes": ["One atom of Si took the place of one of Al or Fe in an antiferromagnetic supercell of 104 atoms that repeats every 12.5 Å, and the atoms were relaxed in the fixed cell. Each of four unlike sites was calculated.", "An element's sites are numbered in the order in which the structure lists them.", "The remaining notes are on the crystal's structure and ground state.", "r²SCAN puts the magnetic metals Cr, Fe and Co too low in energy beside many of their compounds, so one that has been made can seem unstable, most of all where that element is among its competing phases.", "r²SCAN can give a metal moments that are too large, or that the real one lacks, and can choose the wrong order."], "values": {"replaces": "Al", "site": ["Al", "8c", 0.3944, 0.3944, 0.3944], "heat_of_solution_from_its_element_eV": -0.15, "chemical_potential_of_the_replaced_atom_for_that_heat_from_its_element_eV": -0.25, "heat_of_solution_at_saturation_eV": 0.23, "change_of_volume_Å3_per_solute_atom": -2.7}, "structure": {"cell": {"a": 8.81}, "sites": [["Fe", "8c", 0.1688, 0.1688, 0.1688], ["Fe", "12e", 0.3593, 0, 0], ["Al", "8c", 0.3944, 0.3944, 0.3944], ["Al", "24g", 0.1893, 0.1893, 0.4621]], "relaxed_in": "r²SCAN", "starting_structure": "a calculated one from the Materials Project"}, "ground_state": {"method": "r²SCAN", "program": "dft", "energy_above_hull_meV_per_atom": 44, "magnetic_order": "antiferromagnetic"}, "notes_on_the_results": {"notes": ["Its heat of solution on Al1 is −0.15 eV, counted from Si (space group Fd-3m), so dissolving it gives off heat. By these energies the host lies above a mixture of other phases, and so can't grow in equilibrium. The conditions that those would set stand in for its growth, with a chemical potential, counted from the element at 0 K, of −0.25 eV for Al. The heat would be 0.21 eV on Al2, 0.85 eV on Fe2 and 1.66 eV on Fe1. At saturation the heat on Al1 is 0.23 eV, with chemical potentials, counted from the elements at 0 K, of −0.38 eV for Si and −0.25 eV for Al, in equilibrium with solid FeAl₂ (structure by analogy), solid Fe₃Al₄ (structure by analogy) and solid Fe₆AlSi₅ (structure by analogy). That heat depends on how stable solid FeAl₂, solid Fe₃Al₄ and solid Fe₆AlSi₅ really are, for which only a predicted structure was used. The higher the heat at saturation, the less dissolves. The host lies 44 meV per atom above its competing phases of other formulas, and is taken as level with them for the chemical potentials, which is a convention: setting them by the host and some of those phases could move a heat by many times that much.", "With the Si on Al1, relaxing moves the nearest atoms: 6 Fe by 0.05 Å inwards; 6 Al by between 0.19 Å inwards and 0.08 Å outwards. The Si ends 0.22 Å off the site, and as nearest neighbours has 6 Fe at 2.44 to 2.56 Å and 6 Al at 2.53 to 2.59 Å. By the cell's stress and the host's bulk modulus, each atom of Si would shrink the crystal by 2.7 Å³, or 21% of a mean atom's volume. The Si has next to no moment.", "On Al2 the Si would change the volume by −2.9 Å³, and has 6 Fe at 2.44 to 2.88 Å and 5 Al at 2.59 Å. On Fe2 it would change the volume by +0.0 Å³, and has 3 Fe at 2.35 to 2.53 Å and 10 Al at 2.59 to 2.91 Å. On Fe1 it would change the volume by +2.1 Å³, and has 9 Al at 2.56 to 2.68 Å and 3 Fe at 2.58 Å.", "No site between the atoms was calculated. Each cell was relaxed again after the Si had been pushed 0.3 Å off its place, so that no symmetry could hold it. That gained no more than 0.02 eV. A lower form may still have been missed. Zero-point motion and the entropy of vibrations are left out."]}, "run_times": {"this_property": ["Choice of a supercell: 2 s on 16 vCPUs (AMD EPYC).", "r²SCAN single point (52 atoms, 250 k-points, spin-polarised): 65 s on 16 vCPUs (AMD EPYC).", "r²SCAN single point, 6 runs (spin-polarised): from 41 s (52 atoms, 250 k-points) to 7.9 min (104 atoms, 5×5×5 k-mesh) on 16 vCPUs (AMD EPYC), summing to 21 min.", "r²SCAN relaxation in a fixed cell, 12 runs (104 atoms, 16 k-points, spin-polarised): from 64 s (4 steps) to 3.5 min (5 steps) on 16 vCPUs (AMD EPYC), summing to 27 min.", "Together these used 13 vCPU-hours.", "Its runs, timed or not, include those on the perfect crystal, but not any shared ones behind its elements' energies and its competing phases."]}}